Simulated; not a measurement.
{"formula": "LaHf2Ir2", "space_group": "I4/mmm", "property": "Bader charges", "method": {"name": "r²SCAN, with Bader's analysis of the density", "program": "our DFT code", "known_error": "In our tests on over 100 crystals, our DFT code's and VASP's mean charges of an element differed by 0.01 e in the median, and by about 0.3 e at most, in perchlorates, where our DFT code's match a calculation with all the electrons."}, "notes": ["A Bader charge is not an oxidation state: in a salt it's usually smaller, and in an alloy it also counts how the atoms share the space.", "Our own script averages the atoms' charges, and gives any maximum of the density on a bond between two like atoms of a non-metal or metalloid to those atoms.", "Electrons between the atoms, as in an electride, count as an atom's unless the density has a maximum there.", "The values leave out spin–orbit coupling."], "structure": {"cell": {"a": 4.508, "c": 11.029}, "sites": [["La", "2a", 0, 0, 0], ["Hf", "4d", 0, 0.5, 0.25], ["Ir", "4e", 0, 0, 0.3803]], "relaxed_in": "r²SCAN", "starting_structure": "a calculated one from the Open Quantum Materials Database"}, "values": {"mean_charges_e": {"La": 1.48, "Hf": 1.44, "Ir": -2.18}, "mean_basin_volumes_Å3": {"La": 22.9, "Hf": 15.2, "Ir": 29.4}}, "ground_state": {"method": "r²SCAN", "program": "our DFT code", "energy_above_hull_meV_per_atom": 0, "magnetic_order": "none"}, "run_times": {"this_property": ["Our DFT code, r²SCAN single point with Bader charges (5 atoms, 864 k-points): 22 s on 4 vCPUs (AMD EPYC)."]}}